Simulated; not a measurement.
{"formula": "Mn2Pd5Cu", "space_group": "I4/mmm", "property": "magnetic moments under pressure", "method": {"name": "r²SCAN, from cells of slightly less and more volume with the shape and atoms relaxed, at 0 K", "program": "dft", "known_error": "In our tests of r²SCAN on three strongly magnetic metals, the net moment's fall with pressure was within 12% of the measured one in two of them, but three times too small in YFe₂, and in 29 crystals whose d ln m/d ln V was 1 or more, another meta-GGA found no magnetic order in half, and typically differed by a factor of two in the rest."}, "notes": ["The remaining notes are on the crystal's structure and ground state.", "r²SCAN can give a metal moments that are too large, or that the real one lacks, and can choose the wrong order."], "structure": {"cell": {"a": 5.54, "c": 7.522}, "sites": [["Mn", "4c", 0, 0.5, 0], ["Pd", "2a", 0, 0, 0], ["Pd", "8f", 0.25, 0.25, 0.25], ["Cu", "2b", 0, 0, 0.5]], "relaxed_in": "r²SCAN", "starting_structure": "a calculated one from the Alexandria database"}, "values": {"log_moment_slope_with_log_volume": 0.14, "hydrostatic_bulk_modulus_GPa": 161}, "ground_state": {"method": "r²SCAN", "program": "dft", "energy_above_hull_meV_per_atom": 21, "magnetic_order": "ferromagnetic"}, "notes_on_the_results": {"notes": ["With 2% less and more volume (steps of 0.02 in ln V), and the shape and atoms relaxed, in the same magnetic order, the pressure changes by +3.39 and −3.06 GPa, which is a bulk modulus of 161 GPa. Each 1% of volume changes a by 0.36% and c by 0.28%.", "The integral of the spin density's size, which is 1.25 μB per atom, changes by −0.31% when squeezed and by +0.26% when stretched, so d ln m/d ln V is 0.14. The net moment changes by −0.035 and +0.027 μB per formula unit."]}, "run_times": {"this_property": ["r²SCAN relaxation in a fixed cell, 7 runs (8 atoms, 9×9×9 k-mesh, spin-polarised, 1 step): 10 to 14 s each on 16 vCPUs (AMD EPYC), summing to 86 s."]}}